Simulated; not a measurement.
{"formula": "NiRuRhPt", "space_group": "I-4m2", "property": "electric field gradients and quadrupole couplings", "method": {"name": "r²SCAN", "program": "our DFT code", "known_error": "These runs use our DFT code's usual PAW data, as the ground state did."}, "notes": ["The gradients are for atoms at rest. Vzz is the tensor's principal value of largest size. A coupling is the size of eQVzz/h, for the isotope's tabulated quadrupole moment Q (Stone, IAEA, INDC(NDS)-0833, 2021).", "Spin–orbit coupling is left out, which can move the gradients at and beside Pt. In our tests it moved some heavy elements' by next to nothing, and Bi's in Bi₂Se₃ by over half.", "We haven't compared a gradient at Pt with measurement, so the known error doesn't cover it.", "The gradients are those of the magnetic state, whose order, uneven filling of the orbitals or slight distortion can give a site a gradient or an asymmetry that the structure's symmetry forbids. Where it makes a site's atoms differ, the largest is given. An NQR line leaves out the hyperfine field of that order, which would split it."], "caution": "Some of these results are doubtful; see the notes after them.", "values": {"sites": {"Ni": {"Vzz_1e21_V_per_m2": -2.65, "asymmetry": 0.02, "isotope": "61Ni", "quadrupole_coupling_size_MHz": 10.4, "highest_NQR_line_MHz": 5.2}, "Ru": {"Vzz_1e21_V_per_m2": -0.61, "asymmetry": 0.05, "isotope": "101Ru", "quadrupole_coupling_size_MHz": 6.81, "highest_NQR_line_MHz": 2.04}, "Rh": {"Vzz_1e21_V_per_m2": 1.6, "asymmetry": 0.06}, "Pt": {"Vzz_1e21_V_per_m2": 1.99, "asymmetry": 0.07, "Vzz_axis": "along c"}}}, "structure": {"cell": {"a": 3.745, "c": 7.573}, "sites": [["Ni", "2a", 0, 0, 0], ["Ru", "2b", 0, 0, 0.5], ["Rh", "2c", 0, 0.5, 0.25], ["Pt", "2d", 0, 0.5, 0.75]], "relaxed_in": "r²SCAN", "starting_structure": "a calculated one from the Alexandria database"}, "ground_state": {"method": "r²SCAN", "program": "our DFT code", "energy_above_hull_meV_per_atom": 72, "magnetic_order": "antiferromagnetic"}, "notes_on_the_results": {"notes": ["By Löwdin's projections in our DFT code, Pt's d orbitals hold 8.84 electrons, and dxy + dx²−y² − (dxz + dyz)/2 − dz² is 0.00, with z along the axis of Vzz. These counts move charge from anions to cations, so they compare only between sites with like neighbours, and to about 0.03 electron. A positive imbalance makes Vzz more positive, but uneven p orbitals, which aren't counted, often outweigh it.", "The gradient at Pt is what is left of large parts that cancel.", "The gradient at Ni is less sure than the known error says. In our repeats of gradients over 0.3 × 10²¹ V/m² that passed our other checks, our DFT code's and VASP's sizes differed by over a quarter at 17 of 48 sites of Ni, against 4% of the sites of most other elements.", "At Ni, Ru and Rh, a coarser mesh of k-points may change the gradient by up to a quarter, or by 0.04 × 10²¹ V/m² where it is small.", "The remaining notes are on the crystal's structure and ground state.", "Only some starts reach its moments, and DFT often gives such a metal moments that the real one lacks, so this one's may not be real."]}, "run_times": {"this_property": ["Our DFT code, r²SCAN single point with electric field gradients (8 atoms, 3,888 k-points, spin-polarised): 11 min on 16 vCPUs (Intel Xeon).", "Our DFT code, r²SCAN single point with electric field gradients on a coarser k-mesh as a check (8 atoms, 1,944 k-points, spin-polarised): 2.9 min on 16 vCPUs (Intel Xeon).", "Our DFT code, r²SCAN single point (8 atoms, 2,400 k-points, spin-polarised): 3.2 min on 16 vCPUs (Intel Xeon).", "Together these used 4.6 vCPU-hours."]}}